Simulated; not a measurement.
{"formula": "SmCoSb2", "space_group": "P4/nmm", "property": "magnetic moments under pressure", "method": {"name": "r²SCAN, from cells of slightly less and more volume with the shape and atoms relaxed, at 0 K", "program": "our DFT code", "known_error": "In our tests of r²SCAN on three strongly magnetic metals, the net moment's fall with pressure was within 12% of the measured one in two of them, but three times too small in YFe₂, and in 29 crystals whose d ln m/d ln V was 1 or more, another meta-GGA found no magnetic order in half, and typically differed by a factor of two in the rest; none of those tests used our PAW files with 4f in the core."}, "notes": ["The values leave out spin–orbit coupling.", "The remaining notes are on the crystal's structure and ground state.", "Sm is calculated as trivalent, with its 4f electrons held in the core, so their moment and levels are left out. Its PAW file is pslibrary's, regenerated with an added f projector that was set by agreement with VASP.", "r²SCAN puts the magnetic metals Cr, Fe and Co too low in energy beside many of their compounds, so one that has been made can seem unstable, most of all where that element is among its competing phases.", "The ground state's values with spin–orbit coupling are our DFT code's without it, plus the changes that VASP finds in r²SCAN, since our DFT code can't add it with our PAW files that hold 4f electrons in the core.", "r²SCAN can give a metal moments that are too large, or that the real one lacks, and can choose the wrong order."], "caution": "The crystal's structure or ground state is in some doubt; see the notes after the results.", "values": {"log_moment_slope_with_log_volume": 1.18, "hydrostatic_bulk_modulus_GPa": 75.0}, "structure": {"origin_choice": 2, "cell": {"a": 4.362, "c": 9.681}, "sites": [["Sm", "2c", 0.25, 0.25, 0.2388], ["Co", "2a", 0.75, 0.25, 0], ["Sb", "2b", 0.75, 0.25, 0.5], ["Sb", "2c", 0.25, 0.25, 0.8643]], "relaxed_in": "r²SCAN", "starting_structure": "a calculated one from the Materials Project"}, "ground_state": {"method": "r²SCAN", "program": "our DFT code", "energy_above_hull_meV_per_atom": 88, "magnetic_order_without_4f_moments": "antiferromagnetic"}, "notes_on_the_results": {"notes": ["With 2% less and more volume (steps of 0.02 in ln V), and the shape and atoms relaxed, in the same magnetic order, the pressure changes by +1.57 and −1.43 GPa, which is a bulk modulus of 75.0 GPa. Each 1% of volume changes a by 0.29% and c by 0.42%.", "The integral of the spin density's size, which is 0.42 μB per atom, changes by −2.37% when squeezed and by +2.33% when stretched, so d ln m/d ln V is 1.18.", "The remaining notes are on the crystal's structure and ground state.", "In its magnetic order, a distortion strains the crystal by up to 0.2% and shifts atoms by up to 0.04 Å, which is averaged out in the structure that is given."]}, "run_times": {"this_property": ["Our DFT code, r²SCAN relaxation in a fixed cell, 6 runs (32 atoms, 120 k-points, spin-polarised): from 2.4 min (3 steps) to 5.8 min (4 steps) on 16 vCPUs (AMD EPYC), summing to 27 min."]}}